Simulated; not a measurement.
{"formula": "YIr2", "space_group": "Fd-3m", "property": "relaxed structure and ground state", "method": {"name": "r²SCAN", "program": "VASP 6.6.1", "in_general": "The crystal is relaxed with density functional theory in VASP, a plane-wave PAW code, using r²SCAN, a meta-GGA functional, with spin. DFT starts from a learned potential's guess (PET-MAD or PET-OMat) where that lies near the starting structure, and from the starting structure too where the guess goes far. A few collinear magnetic orders are tried wherever a moment survives, and the relaxation keeps the starting symmetry unless such an order lowers it. All this is at 0 K, for perfectly ordered crystals, without zero-point energy, spin–orbit coupling, a Hubbard U or long-range dispersion forces. VASP gives the energies, forces and stresses, and our own optimiser moves the atoms and the cell, with the stress corrected for the finite cutoff."}, "structure": {"origin_choice": 2, "cell": {"a": 7.539}, "sites": [["Y", "8a", 0.125, 0.125, 0.125], ["Ir", "16d", 0.5, 0.5, 0.5]], "relaxed_in": "r²SCAN", "starting_structure": "a measured one from the Crystallography Open Database", "before_relaxation": {"space_group": "Fd-3m", "origin_choice": 2, "cell": {"a": 7.5}, "sites": [["Y", "8a", 0.125, 0.125, 0.125], ["Ir", "16d", 0.5, 0.5, 0.5]]}}, "values": {"volume_Å3_per_atom": 17.85, "density_g_per_cm3": 14.67, "formation_energy_eV_per_atom": -0.874, "cohesive_energy_eV_per_atom": 6.98, "band_gap_eV": 0.0, "magnetic_order": "none"}, "measured": ["Measured at an unlisted temperature: a = 7.500 Å (Compton and Matthias, Acta Crystallographica 12, 651, 1959; COD 2310885). The relaxed volume is 1.6% larger."], "notes_on_the_results": {"notes": ["Relaxed YIr₂: space group Fd-3m, 6 atoms in the primitive cell, 17.85 Å³ per atom, 14.67 g/cm³", "Neighbours: Y has 12 Ir at 3.13 Å and 4 Y at 3.26 Å. Ir has 6 Ir at 2.67 Å and 6 Y at 3.13 Å [icosahedron].", "Formation energy: −0.874 eV per atom, from hcp Y (space group P6_3/mmc, ferromagnetic in r²SCAN, unlike the real metal; the moments lower it by about 40 meV per atom) and fcc Ir (space group Fm-3m).", "Cohesive energy: 6.98 eV per atom, from free atoms. The elements' own are Y 4.13, Ir 7.09. These all leave out spin–orbit coupling, which usually lowers a free atom's energy more than a bound one's, and so would probably lower the crystal's cohesive energy by up to about 0.50 eV per atom.", "Magnetism: no moments. No lower state came from starting with parallel spins.", "Band gap (r²SCAN): none, so it is a metal. The density of states at the Fermi level, averaged over about 0.1 eV, is 0.52 per eV per atom."]}, "run_times": {"this_calculation": ["VASP, r²SCAN single point, 4 runs (6 atoms): from 41 s (6×6×6 k-mesh, light settings) to 84 s (432 k-points) on 4 vCPUs (AMD EPYC), summing to 4.3 min.", "The learned potential PET-OMat, finite-difference Hessian to precondition DFT's relaxation (6 atoms): 12 s on 4 vCPUs (AMD EPYC).", "VASP, r²SCAN relaxation (6 atoms, 6×6×6 k-mesh, 2 steps): 2.1 min on 4 vCPUs (AMD EPYC).", "VASP, r²SCAN single point with band energies (6 atoms, 432 k-points, bands at 45 k-points): 2.4 min on 4 vCPUs (AMD EPYC).", "Together these used 36 vCPU-minutes."]}}